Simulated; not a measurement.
{"material": "BiITe on In₂Se₃-tet", "family": "stacked monolayers of unlike semiconductors", "design": {"first": "In2Se3-tet", "second": "BiITe"}, "what": "The band offsets of one monolayer on another. The barrier for an electron is the second sheet's conduction edge less the first's, and for a hole the first's valence edge less the second's. Where a sheet's two faces are of different elements, the one named last faces the other sheet. A polar sheet's free structure may be given either way up. No sheet's stability was tested. Structures are Cartesian, in Å.", "method": "The programs are VASP 6.6.1 (our patched build r9) and our DFT code, both without spin polarisation. Each free sheet is relaxed in r²SCAN+rVV10 in VASP, within its structure type, after a rough relaxation in PBEsol. Its band edges against the vacuum are from HSE06 in VASP, plus a shift by spin–orbit coupling. Its r²SCAN edges, which are given for comparison, are also VASP's, without the coupling. For In₂Se₃-tet, the spin–orbit shift is from r²SCAN in VASP. The rise in the vacuum level across In₂Se₃-tet is from HSE06 in VASP, without the coupling. For BiITe, the spin–orbit shift is the difference between HSE06's bands with and without the coupling, in our DFT code. That sheet's bands are then interpolated onto a finer k-mesh, with the help of r²SCAN's bands with the coupling, also from our DFT code. The rise in the vacuum level across BiITe is from HSE06 in VASP, plus what the coupling adds to it in our DFT code's HSE06. A slightly strained common cell gives the spacing, the binding and the dipole that joining makes, which is added to the offsets. The stack is relaxed in r²SCAN+rVV10 in VASP, with no dipole correction, and then in our DFT code, with a dipole correction, to forces of 0.03 eV/Å. Its binding and dipole are from single points in r²SCAN+rVV10 in our DFT code, with a dipole correction and without spin–orbit coupling. The common cell stands for a twisted or incommensurate stack, on which the spacing and binding depend. The sheets' mixing of states and screening of each other are left out, as are excitons, and an alloy is one ordered cell. The check against measurements used only VASP, with spin–orbit shifts from r²SCAN, so the steps in our DFT code are untested against measurement.", "check_against_measurements": {"summary": "No barrier for electrons was scored against a measurement in this family. Five between dichalcogenides of Mo, W or Pt were missed by 0.07 eV on average (Baranowski 2017, Li 2021, Catanzaro 2023, Zhao 2024, Zhang 2025). The one that was found for another sheet, from MoS₂ into BN, is converted from two measurements for holes that disagree (Xing 2020, Huberich 2026), and the calculation is 1.3 eV under their mean. The barrier for holes failed its check, mostly through doubtful measurements that it missed by up to 2.8 eV, as from WSe₂ into SnS₂ (Zribi 2019). It was 0.4 to 0.5 eV too small into BN from three dichalcogenides (Ulstrup 2019, Sushko 2020, Magorrian 2022), and 0.4 too large from MoSe₂ into PbI₂ (Xiao 2020). From WS₂ into GaS it is 0.97 eV, against 0.58 for stoichiometric GaS and 0.92 for a sulphur-poor film (Lu 2021). The least change below is a guess from those misses. No binding energy was checked.", "properties": {"barrier for electrons": {"bar": "unchecked", "least_change_taken_as_resolved": "0.6 eV"}}, "failed": {"barrier for holes": "an error in a change of 1.12 eV, against a bar of 0.35 and 1.07 for predicting no change, mostly through three doubtful measurements among nine"}}, "caution": "Some of these results are doubtful; see the notes after them.", "first": {"name": "In2Se3-tet", "formula": "In2Se3", "structure_type": "the polar α form, whose octahedral In is nearer the other sheet for oct, and whose tetrahedral In for tet", "edges_against_the_facing_vacuum_eV": {"r2SCAN": {"valence": -5.31, "conduction": -4.104}, "HSE06": {"valence": -5.556, "conduction": -3.999}, "HSE06_with_spin_orbit_shift": {"valence": -5.501, "conduction": -3.997}}, "edges_in_this_cell's_zone": ["Γ", "Γ"], "gap_eV": 1.504, "least_direct_gap_eV": 1.504, "vacuum_rise_from_far_to_facing_side_eV": -1.433, "before_relaxing": {"symbols": ["Se", "In", "Se", "In", "Se"], "cell": [[4.0348, 0.0, 0.0], [-2.0174, 3.494239, 0.0], [0.0, 0.0, 20.217328]], "positions": [[0.0, 0.0, 7.0], [0.0, 2.329493, 8.199109], [0.0, 2.329493, 10.819109], [2.0174, 1.164746, 12.018218], [0.0, 0.0, 13.217328]]}, "relaxed": {"symbols": ["Se", "In", "Se", "In", "Se"], "cell": [[4.032916, 0.0, 0.0], [-2.016458, 3.492607, 0.0], [0.0, 0.0, 20.744168]], "positions": [[0.0, 0.0, 7.0], [-0.0, 2.328405, 8.237844], [-0.0, 2.328405, 10.748834], [2.016458, 1.164202, 12.42927], [0.0, 0.0, 13.744168]]}}, "second": {"name": "BiITe", "formula": "BiTeI", "structure_type": "octahedra, like CdI₂", "edges_against_the_facing_vacuum_eV": {"r2SCAN": {"valence": -5.803, "conduction": -3.918}, "HSE06": {"valence": -5.993, "conduction": -3.869}, "HSE06_with_spin_orbit_shift": {"valence": -5.725, "conduction": -4.751}}, "edges_in_this_cell's_zone": ["0.24 Å⁻¹ from Γ", "0.07 Å⁻¹ from Γ"], "gap_eV": 0.974, "least_direct_gap_eV": 1.144, "vacuum_rise_from_far_to_facing_side_eV": -0.572, "before_relaxing": {"symbols": ["I", "Bi", "Te"], "cell": [[4.3043, 0.0, 0.0], [-2.15215, 3.727633, 0.0], [0.0, 0.0, 17.378938]], "positions": [[0.0, 2.485089, 7.0], [0.0, 0.0, 8.698362], [2.15215, 1.242544, 10.378938]]}, "relaxed": {"symbols": ["I", "Bi", "Te"], "cell": [[4.355657, 0.0, 0.0], [-2.177829, 3.77211, 0.0], [0.0, 0.0, 17.788384]], "positions": [[-0.0, 2.51474, 7.0], [-0.0, 0.0, 9.077752], [2.177829, 1.25737, 10.788384]]}}, "alignment": "type II, with electrons in BiITe and holes in In₂Se₃-tet, 0.75 eV apart", "barriers_from_first_into_second_eV": {"electron": -0.759, "hole": 0.229}, "stack": {"principal_strains": [[-0.0235, -0.0235], [0.0252, 0.0252]], "spacing_A": 3.542, "rigid_binding_meV_per_A2": 11.73, "rise_of_second_sheet_by_the_dipole_eV": -0.005, "before_relaxing": {"symbols": ["Se", "In", "Se", "In", "Se", "Se", "In", "Se", "In", "Se", "Se", "In", "Se", "In", "Se", "Se", "In", "Se", "In", "Se", "Se", "In", "Se", "In", "Se", "Se", "In", "Se", "In", "Se", "Se", "In", "Se", "In", "Se", "Se", "In", "Se", "In", "Se", "Se", "In", "Se", "In", "Se", "I", "Bi", "Te", "I", "Bi", "Te", "I", "Bi", "Te", "I", "Bi", "Te", "I", "Bi", "Te", "I", "Bi", "Te", "I", "Bi", "Te"], "cell": [[11.814862, 0.0, 0.0], [-5.907431, 10.23197, 0.0], [0.0, 0.0, 27.961552]], "positions": [[0.0, 0.0, 13.744168], [0.0, 2.273772, 12.506324], [0.0, 2.273772, 9.995334], [1.969144, 1.136885, 8.314898], [0.0, 0.0, 7.0], [-1.969144, 3.410657, 13.744168], [-1.969143, 5.684428, 12.506324], [-1.969143, 5.684428, 9.995334], [0.0, 4.547542, 8.314898], [-1.969144, 3.410657, 7.0], [-3.938287, 6.821314, 13.744168], [-3.938287, 9.095085, 12.506324], [-3.938287, 9.095085, 9.995334], [-1.969143, 7.958199, 8.314898], [-3.938287, 6.821314, 7.0], [3.938287, 0.0, 13.744168], [3.938287, 2.273772, 12.506324], [3.938287, 2.273772, 9.995334], [5.907431, 1.136885, 8.314898], [3.938287, 0.0, 7.0], [1.969144, 3.410657, 13.744168], [1.969144, 5.684428, 12.506324], [1.969144, 5.684428, 9.995334], [3.938288, 4.547542, 8.314898], [1.969144, 3.410657, 7.0], [0.0, 6.821314, 13.744168], [0.0, 9.095085, 12.506324], [0.0, 9.095085, 9.995334], [1.969144, 7.958199, 8.314898], [0.0, 6.821314, 7.0], [7.876575, 0.0, 13.744168], [7.876575, 2.273772, 12.506324], [7.876575, 2.273772, 9.995334], [9.845718, 1.136885, 8.314898], [7.876575, 0.0, 7.0], [5.907431, 3.410657, 13.744168], [5.907431, 5.684428, 12.506324], [5.907431, 5.684428, 9.995334], [7.876575, 4.547542, 8.314898], [5.907431, 3.410657, 7.0], [3.938288, 6.821314, 13.744168], [3.938288, 9.095085, 12.506324], [3.938288, 9.095085, 9.995334], [5.907431, 7.958199, 8.314898], [3.938288, 6.821314, 7.0], [7.06135, 1.144474, 20.961552], [8.749187, 3.09342, 18.8838], [6.217431, 3.580657, 17.173168], [3.685675, 4.067894, 20.961552], [5.373513, 6.01684, 18.8838], [2.841756, 6.504077, 17.173168], [-3.065675, 9.914734, 20.961552], [4.529594, 1.63171, 18.8838], [1.997837, 2.118947, 17.173168], [0.31, 6.991314, 20.961552], [1.997838, 8.94026, 18.8838], [-0.533919, 9.427497, 17.173168], [-0.533919, 2.606184, 20.961552], [1.153919, 4.55513, 18.8838], [-1.377838, 5.042367, 17.173168], [4.529594, 8.453024, 20.961552], [0.31, 0.17, 18.8838], [9.593105, 0.657237, 17.173168], [7.905268, 5.529604, 20.961552], [-2.221756, 7.47855, 18.8838], [7.06135, 7.965787, 17.173168]]}, "relaxed": {"symbols": ["Se", "In", "Se", "In", "Se", "Se", "In", "Se", "In", "Se", "Se", "In", "Se", "In", "Se", "Se", "In", "Se", "In", "Se", "Se", "In", "Se", "In", "Se", "Se", "In", "Se", "In", "Se", "Se", "In", "Se", "In", "Se", "Se", "In", "Se", "In", "Se", "Se", "In", "Se", "In", "Se", "I", "Bi", "Te", "I", "Bi", "Te", "I", "Bi", "Te", "I", "Bi", "Te", "I", "Bi", "Te", "I", "Bi", "Te", "I", "Bi", "Te"], "cell": [[11.814862, 0.0, 0.0], [-5.907431, 10.23197, 0.0], [0.0, 0.0, 28.161284]], "positions": [[0.003505, 0.005258, 13.92813], [-0.001555, 2.273158, 12.618471], [-0.0011, 2.276687, 10.112273], [1.968408, 1.145781, 8.386264], [-0.002993, 0.008507, 7.043853], [9.826876, 3.390044, 13.901529], [-1.946525, 5.668888, 12.610321], [-1.970355, 5.67752, 10.10539], [-0.008883, 4.556056, 8.400438], [9.851624, 3.405685, 7.034486], [-3.932596, 6.794834, 13.878904], [-3.951557, 9.087641, 12.614665], [-3.945532, 9.095008, 10.108816], [-1.967585, 7.962485, 8.409241], [-3.923469, 6.834578, 7.025463], [3.912683, 0.024744, 13.894273], [3.905525, 2.273772, 12.554159], [3.92814, 2.283581, 10.054402], [5.904383, 1.133144, 8.36514], [3.928737, -0.00755, 7.032774], [1.971704, 3.444538, 13.873938], [1.973267, 5.718617, 12.589768], [1.977822, 5.693404, 10.086654], [3.933229, 4.552238, 8.333983], [1.943904, 3.417033, 7.022346], [0.006592, 6.826339, 13.920208], [-0.021137, 9.098893, 12.619038], [-0.007365, 9.103634, 10.11322], [1.966624, 7.956548, 8.399489], [-0.005244, 6.828122, 7.044552], [7.860844, 0.001627, 13.906305], [7.875829, 2.257024, 12.575312], [7.867994, 2.273176, 10.073295], [9.839313, 1.136806, 8.399535], [7.879553, -0.009901, 7.035325], [5.887398, 3.408965, 13.811806], [5.92305, 5.689049, 12.541146], [5.909757, 5.681786, 10.042614], [7.873535, 4.550586, 8.353535], [5.907377, 3.403343, 7.001306], [3.975351, 6.82702, 13.860037], [3.940461, 9.120292, 12.612613], [3.9403, 9.10103, 10.107092], [5.913211, 7.959964, 8.377411], [3.935279, 6.841835, 7.019102], [7.07488, 1.13161, 21.100884], [8.769969, 3.090779, 19.094316], [6.23835, 3.584334, 17.464078], [3.685774, 4.052307, 21.095311], [5.370749, 6.021287, 19.093927], [2.828064, 6.482098, 17.430721], [-3.041151, 9.898442, 21.103908], [4.54078, 1.613663, 19.084291], [2.000705, 2.081904, 17.43414], [0.30485, 6.984716, 21.078385], [2.006175, 8.935009, 19.071074], [-0.508586, 9.421979, 17.404452], [-0.527372, 2.609053, 21.130198], [1.149672, 4.537476, 19.077877], [-1.375608, 5.037118, 17.410326], [4.51881, 8.441236, 21.120998], [0.31054, 0.164395, 19.105588], [9.615722, 0.660806, 17.423632], [7.915469, 5.545845, 21.092491], [-2.216654, 7.479101, 19.055043], [7.040286, 7.984171, 17.426808]]}}, "notes_on_the_results": {"warnings": ["One barrier is too near zero for this method to settle the type of alignment."]}, "run_times": ["HSE06 bands of a free sheet in our DFT code, on 12×12 k-points (3 atoms): 35 s on 16 vCPUs (Intel Xeon).", "HSE06 bands of a free sheet with spin–orbit coupling in our DFT code, on 12×12 k-points (3 atoms): 598 s on 16 vCPUs (Intel Xeon).", "r²SCAN bands of a free sheet with spin–orbit coupling in our DFT code, on 24×24 k-points (3 atoms): 79 s on 16 vCPUs (Intel Xeon).", "relaxation in r²SCAN+rVV10, in our DFT code (66 atoms): 56 s on 16 vCPUs (AMD EPYC).", "single point in r²SCAN+rVV10, in our DFT code (66 atoms): 39 s on 16 vCPUs (AMD EPYC).", "single point in r²SCAN+rVV10, in our DFT code, 2 runs (21 to 45 atoms): 16 to 25 s each on 8 vCPUs (AMD EPYC)."]}